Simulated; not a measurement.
{"formula": "CaZnGa6", "space_group": "P4/mmm", "property": "optical response and colour of a metal", "method": {"name": "r²SCAN", "program": "dft", "known_error": "In our tests on 21 metals, its reflectance near 633 nm missed the measured one by 4 percentage points in the median, but by 19 to 28 in copper, TiN and AuAl₂, and in an earlier test by 38 in VN."}, "notes": ["The spectrum is that of independent particles, without local fields or spin–orbit coupling. The free electrons' damping isn't calculated, but taken as 0.1 eV. The transitions between bands are smeared by 0.1 eV, and their lifetimes, which would smooth peaks and dips, are left out.", "A reflectance is a flat surface's at normal incidence, and the colour is that of its mirror reflection in daylight. They and ε are means over polarisations. The film is free-standing and has that mean ε, and the sunlight is AM1.5G. The sphere is far smaller than the wavelength, and a value for a range is a mean over photon energy. The dip is the lowest clear local minimum from 390 to 750 nm, and its place is only rough.", "The lowest plasmon is taken as the first energy at which ε₁ rises through zero with an ε₂ under 2, or under 5 if that zero is sharp. The strongest peak of energy loss can lie far higher. Over 8 eV ε₁ often grazes zero, so the plasmon can be many eV wide, and another zero could have counted. Its energy hasn't been tested against measurement."], "structure": {"cell": {"a": 4.481, "c": 7.633}, "sites": [["Ca", "1a", 0, 0, 0], ["Zn", "1b", 0, 0, 0.5], ["Ga", "2h", 0.5, 0.5, 0.1591], ["Ga", "4i", 0, 0.5, 0.3262]], "relaxed_in": "r²SCAN", "starting_structure": "a calculated one from the Alexandria database"}, "values": {"unscreened_plasma_energy_of_free_electrons_eV": 5.62, "least_unscreened_plasma_energy_over_polarisations_eV": 3.62, "polarisation_of_plasmon_and_onset": "across c", "lowest_plasmon_eV": 13.91, "interband_onset_eV": null, "reflectance_percent": {"450 nm": 64, "550 nm": 66, "633 nm": 64, "650 nm": 63}, "permittivity_at_633_nm": {"ε1": -4.9, "ε2": 27}, "dip_in_reflectance": {"wavelength_nm": 670, "reflectance_percent": 63}, "interband_ε2": {"0.5 eV": 110, "0.75 eV": 52, "1 eV": 41, "1.25 eV": 33, "1.5 eV": 23, "2 eV": 26, "3 eV": 22, "5 eV": 5.3}, "plasmonic_quality_−ε1/ε2_at_633_nm": 0.19, "colour_CIELAB": {"L*": 85, "a*": -1, "b*": 2, "C*": 2}, "sunlight_absorbed_by_an_opaque_piece_percent": 30, "daylight_through_a_10_nm_film_percent": 18, "width_of_hyperbolic_range_eV": 0.0, "absorption_of_a_small_sphere_in_water_um2_per_um3": {"400 to 700 nm": 10, "700 to 1350 nm": 3.5}, "mean_interband_ε2_from_800_to_2500_nm": 44}, "ground_state": {"method": "r²SCAN", "program": "dft", "energy_above_hull_meV_per_atom": 19, "magnetic_order": "none"}, "notes_on_the_results": {"notes": ["The free electrons' plasma energy is 5.62 eV (6.4 across c and 3.6 along c). The plasmon is given for light polarised across c, where the crystal conducts best. With the transitions between bands, the lowest plasmon lies at 13.91 eV, where that polarisation's ε₁ rises through zero and ε₂, with the free electrons' part, is 0.16.", "For light polarised across c, the ε₂ of the transitions between bands is already over 1 at 0.3 eV, the lowest energy that is looked at, so no onset is given. A clear window, in which it stays under 1 just above the plasmon, is looked for only where the plasmon lies under 5 eV.", "At 633 nm, by axis, ε is −14 + 27i across c and 14 + 25i along c. Depending on the polarisation, it reflects 69% across c and 53% along c, a contrast of 17 points by the unrounded values.", "The absorption of a small sphere of it in water has no strong, clear peak between 0.5 and 5 eV, but rises to 58 μm² per μm³ by 5 eV. The sphere's plasmon needs ε₁ near −3.5 and a small ε₂.", "From 0.76 eV to 2.75 eV, ε₁ is negative for one polarisation and positive for another. But to count as hyperbolic it has to be larger in size than ε₂ in both, and no such range is 0.05 eV wide. Within that stretch it comes nearest at 1.75 eV, where ε is −15 + 23i across c and 13 + 20i along c."]}, "run_times": {"this_property": ["r²SCAN single point with independent-particle optics (8 atoms, 384 k-points, 50 empty bands): 9.2 min on 4 vCPUs (AMD EPYC)."]}}